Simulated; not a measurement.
{"formula": "RbNb4Br11", "space_group": "Pmma", "property": "relaxed structure and formation energy", "method": {"name": "r²SCAN+rVV10", "program": "dft"}, "notes": ["A learned potential took the relaxation's first steps, and DFT finished it. No distortion of lower symmetry was looked for, except any that an order of spins or orbitals brings, so the crystal may be unstable against one.", "The hull is built from a list of measured and predicted phases of these elements, in the same method. Most of those were relaxed by a learned potential and then loosely by DFT, which in a few left the potential's cell as it was.", "In our tests the cohesive energies of 22 transition metals missed by 0.4 eV per atom on average, and a compound carries its elements' errors in proportion.", "A label such as Nb1 counts that element's sites, in the structure's order.", "The formation energy is relative to bcc Rb, bcc Nb and solid Br₂.", "Our list of phases has no other structure of this formula, so none was compared."], "caution": "Some of these results are doubtful; see the notes after them.", "values": {"formation_energy_eV_per_atom": -1.216, "energy_above_hull_meV_per_atom": 3, "cohesive_energy_eV_per_atom": 3.98, "band_gap_eV": 0.48, "gap_is_direct": false, "least_direct_gap_eV": 0.54, "density_g_per_cm3": 5.21, "volume_Å3_per_atom": 26.64, "magnetic_order": "none", "dimensions_of_bonding": 3, "is_polar": false, "nearest_neighbours_Å": {"Nb–Br": 2.55, "Rb–Br": 3.59}, "neighbours": {"Rb": "12 Br at 3.59 to 4.07 Å [RbBr₁₂ anticuboctahedron]", "Nb1": "6 Br (2 at 2.62, 2 at 2.64 and 2 at 2.75 Å) and 3 Nb (2 at 2.92 and 1 at 3.01 Å) [NbBr₆ octahedron, angles 79 to 110°]", "Nb2": "6 Br at 2.55 to 2.79 Å and 2 Nb at 2.92 Å [NbBr₆ octahedron, angles 78 to 112°]", "Br1 and Br4": "2 Nb at 2.73 to 2.79 Å (84 to 87° apart) and 2 Rb at 3.67 to 4.07 Å", "Br2": "2 Nb at 2.75 Å (101° apart) and 1 Rb at 3.74 Å", "Br3": "3 Nb (1 at 2.56 and 2 at 2.62 Å)", "Br5": "2 Nb at 2.55 and 2.64 Å (68° apart) and 1 Rb at 3.59 Å"}, "lowest_mixture_of_other_formulas": [{"formula": "Nb3Br8", "space_group": "R-3m", "share_of_atoms": 0.559, "formation_energy_eV_per_atom": -1.123, "structure_is_from": "the Materials Project"}, {"formula": "Rb2Nb3Br9", "space_group": "C2/m", "share_of_atoms": 0.438, "formation_energy_eV_per_atom": -1.353, "structure_is_from": "the Materials Project"}, {"formula": "Nb", "share_of_atoms": 0.004}], "energy_above_that_mixture_meV_per_atom": 3}, "structure": {"cell": {"a": 16.929, "b": 7.262, "c": 6.933}, "sites": [["Rb", "2e", 0.25, 0, 0.499], ["Nb", "4g", 0, 0.2925, 0], ["Nb", "4j", 0.1392, 0.5, 0.1193], ["Br", "2f", 0.25, 0.5, 0.4174], ["Br", "4i", 0.0848, 0, 0.8563], ["Br", "4j", 0.0862, 0.5, 0.7732], ["Br", "4k", 0.25, 0.2616, 0.9802], ["Br", "8l", 0.0796, 0.2431, 0.3237]], "relaxed_in": "r²SCAN+rVV10", "before_relaxation": {"source": "a calculated one from the Materials Project", "space_group": "Pmma", "cell": {"a": 17.04, "b": 7.346, "c": 7.16}, "sites": [["Rb", "2e", 0.25, 0, 0.4937], ["Nb", "4g", 0, 0.2932, 0], ["Nb", "4j", 0.1386, 0.5, 0.1181], ["Br", "2f", 0.25, 0.5, 0.4086], ["Br", "4i", 0.0846, 0, 0.8629], ["Br", "4j", 0.0868, 0.5, 0.7796], ["Br", "4k", 0.25, 0.2637, 0.9846], ["Br", "8l", 0.0786, 0.2454, 0.3175]]}}, "notes_on_the_results": {"notes": ["With a gap as narrow as this crystal's, r²SCAN+rVV10 can put the wrong valley lowest, as it does in Ge.", "Through its 6 Br, Nb1 shares edges with 4 Nb. Through its 6 Br, Nb2 shares a face with 1 Nb, and edges with 2 Nb. That count leaves out Rb.", "The relaxed crystal is itself among the listed phases, one from the Materials Project, and the Materials Project or the COD lists a sample in its space group.", "No lower state came from starting with parallel or opposed spins.", "The band gap is indirect, from Γ to the zone-boundary point k = (0, 0, 0.5). The least direct gap lies at the zone-boundary point k = (0, 0, 0.5). Here k is in the reciprocal axes of the conventional cell.", "In r²SCAN+rVV10, a gap as narrow as this crystal's is often half the real one, or less."], "on_the_method": {"known_error": "On compounds with a large volume per atom in our tests, it missed measured formation enthalpies by 0.06 eV per atom and volumes by 1.7% on average. Its competing phases and elements may have used any of our builds. Put on one zero, their energies agreed within 0.13 meV per atom in nine of ten, but about one magnetic run in fifty ended in another state."}}, "run_times": {"relaxation_and_ground_state": ["The learned potential PET-MAD, first guess at the structure, which DFT may not use (32 atoms): 20 s on 4 vCPUs (AMD EPYC).", "r²SCAN+rVV10 single point, 4 runs (32 atoms): from 18 s (12 k-points, spin-polarised) to 33 s (18 k-points, spin-polarised, light settings) on 16 vCPUs (AMD EPYC), summing to 89 s.", "r²SCAN+rVV10 single point (32 atoms, 18 k-points, light settings): 15 s on 4 vCPUs (AMD EPYC).", "r²SCAN+rVV10 relaxation (32 atoms, 24 k-points, 7 steps): 27 s on 16 vCPUs (AMD EPYC).", "r²SCAN+rVV10 single point with band energies, 2 runs (32 atoms, 36 k-points): 20 s (bands at 22 k-points) and 23 s (bands at 39 k-points) on 16 vCPUs (AMD EPYC).", "Together these used 45 vCPU-minutes."]}}